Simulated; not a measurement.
{"formula": "TiCoRuZn", "space_group": "P4mm", "property": "orbital make-up of the electronic states", "method": {"name": "r²SCAN, with Löwdin's projections of the states", "program": "our DFT code", "known_error": "In our tests on 61 crystals, our DFT code and VASP agreed within 0.05 eV on a centre and 1 point on a share nine times in ten, but another choice of orbitals often changes a share by 10 to 60% of itself, and typically moves a centre by 0.1 eV, or by 0.3 for an early metal's d and 0.7 for a metal's p."}, "notes": ["Our DFT code projects the states on free atoms' orbitals, made orthogonal by Löwdin's method, and our own script averages over energy, so counts and shares are approximate.", "A shell's centre is the mean energy of the middle 80% of its filled states, over all its element's atoms, and its marks are the means around their 10% and 90% points. Its count includes its share of the bonds, so a formally empty shell has one too.", "In our tests against measurement (in arXiv:1505.05245 and arXiv:2007.11150), r²SCAN put the d states of Zn and Cd 1.6 to 3.2 eV too high.", "Energies are from the Fermi level, and states are counted down to −12 eV, or −17 for Ti 3d and Zn 3d. A shell may have gaps between its marks, so its centre is a mean and needn't be a level. Weight in a distant band can pull a mark far out, and the centre too.", "Densities of states are of both spins, and are converged to about 5%, except beside narrow peaks and in dips. Those at the Fermi level are averaged over about 0.1 eV, so beside a steep edge they take in its tail.", "The rest of the states lies in shells that aren't named, such as most elements' outer s, or in no orbital, as between the atoms. Most metals' empty p shells aren't projected on, so their neighbours' counts and shares take in part of that weight.", "The remaining notes are on the crystal's structure and ground state.", "r²SCAN puts the magnetic metals Cr, Fe and Co too low in energy beside many of their compounds, so one that has been made can seem unstable, most of all where that element is among its competing phases.", "r²SCAN can give a metal moments that are too large, or that the real one lacks, and can choose the wrong order."], "structure": {"cell": {"a": 3.037, "c": 5.734}, "sites": [["Ti", "1a", 0, 0, 0], ["Co", "1b", 0.5, 0.5, 0.256], ["Ru", "1b", 0.5, 0.5, 0.7511], ["Zn", "1a", 0, 0, 0.486]], "relaxed_in": "r²SCAN", "starting_structure": "a calculated one from the Alexandria database"}, "values": {"filled_shells": {"Ti 3d": {"electrons_per_atom": 2.9, "centre_eV": -2.19, "lower_mark_eV": -3.9, "upper_mark_eV": -0.7}, "Co 3d": {"electrons_per_atom": 7.9, "centre_eV": -1.87, "lower_mark_eV": -3.4, "upper_mark_eV": -0.6}, "Ru 4d": {"electrons_per_atom": 7.6, "centre_eV": -2.23, "lower_mark_eV": -4.3, "upper_mark_eV": -0.7}, "Zn 3d": {"electrons_per_atom": 9.9, "centre_eV": -7.1, "lower_mark_eV": -7.3, "upper_mark_eV": -6.5}}, "states_at_the_fermi_level_per_eV_per_atom": 0.53, "mean_states_per_eV_per_atom_in_ranges_from_the_fermi_level": {"−1.5 to 0 eV": 1.21, "−0.3 to 0 eV": 0.61, "0 to 0.3 eV": 0.52, "0 to 1.5 eV": 0.5}, "shares_at_the_fermi_level_percent": {"Co 3d": 32, "Ru 4d": 23, "Ti 3d": 19, "Zn 3d": 1, "the rest": 25}, "states_at_the_fermi_level_per_eV_per_atom_of_its_element": {"Ti 3d": 0.4, "Co 3d": 0.67, "Ru 4d": 0.49, "Zn 3d": 0.024}}, "ground_state": {"method": "r²SCAN", "program": "our DFT code", "energy_above_hull_meV_per_atom": 111, "magnetic_order": "antiferromagnetic"}, "notes_on_the_results": {"notes": ["Within 1.5 eV of the Fermi level the density of states, per eV and atom and averaged over about 0.1 eV, is highest (1.67) at −1.20 eV. Within 1.5 eV of the Fermi level it is lowest (0.22) at +0.70 eV."]}, "run_times": {"this_property": ["Our DFT code, r²SCAN single point with density of states (8 atoms, 432 k-points, 2,904-point k-mesh for the density of states, spin-polarised): 28 s on 16 vCPUs (AMD EPYC)."]}}